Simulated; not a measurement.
{"formula": "C8H13CuN5O7", "space_group": "P-1", "property": "band gap", "method": {"name": "HSE06, without phonons or spin–orbit coupling", "program": "dft", "known_error": "In our tests on nine magnetic oxides of copper, HSE06's gap was always wider than the measured one, by 1.4 eV on average."}, "notes": ["The least direct gap is taken within one spin.", "HSE06's band edges were sought on its k-mesh, at points where the ground state's bands lie at or near their edges, and where its own levels pointed to a narrower gap. So a place that symmetry doesn't fix is usually taken from those bands, and is only rough.", "Excitations within a partly filled d shell can absorb light far below this gap.", "Coordinates of k are in the reciprocal axes of the conventional cell.", "The remaining notes are on the crystal's structure and ground state.", "r²SCAN binds monovalent Cu in oxides too weakly against divalent Cu and the metal, by about 0.1 eV for each Cu atom in our test against measurement. So it makes Cu₂O unstable against CuO and Cu, though the real one is stable.", "r²SCAN+rVV10 can choose the wrong magnetic order, or give one to a crystal that really has none."], "caution": "The crystal's structure or ground state is in some doubt; see the notes after the results.", "values": {"band_gap_eV": 3.66, "gap_type": "indirect, but nearly direct", "valence_top_at": "zone-boundary point k = (0.5, 0.5, 0)", "conduction_bottom_at": "zone-boundary point k = (0, 0.5, 0)", "least_direct_gap_eV": 3.67, "least_direct_gap_at": "near k = (0.33, 0.33, 0)", "sizes_of_the_largest_moments_within_atomic_spheres_μB": {"Cu": 0.77}}, "structure": {"cell": {"a": 6.631, "b": 7.449, "c": 12.976, "alpha": 86.04, "beta": 80.95, "gamma": 72.18}, "sites": [["Cu", "2i", 0.2526, 0.1233, 0.33], ["C", "2i", 0.2322, 0.3618, 0.1343], ["C", "2i", 0.241, 0.1277, 0.9151], ["C", "2i", 0.2496, 0.0808, 0.1002], ["C", "2i", 0.2485, 0.4486, 0.441], ["C", "2i", 0.251, 0.9366, 0.9159], ["C", "2i", 0.2611, 0.8318, 0.0079], ["C", "2i", 0.2667, 0.1398, 0.5508], ["C", "2i", 0.3136, 0.3265, 0.5351], ["O", "2i", 0.112, 0.777, 0.6407], ["O", "2i", 0.1866, 0.6239, 0.4513], ["O", "2i", 0.2615, 0.0462, 0.4736], ["O", "2i", 0.2428, 0.0769, 0.6424], ["O", "2i", 0.2685, 0.3751, 0.3526], ["O", "2i", 0.3045, 0.8537, 0.3031], ["O", "2i", 0.3456, 0.5717, 0.781], ["N", "2i", 0.2297, 0.3725, 0.033], ["N", "2i", 0.2322, 0.2425, 0.8331], ["N", "2i", 0.24, 0.1931, 0.0113], ["N", "2i", 0.2459, 0.1896, 0.1797], ["N", "2i", 0.2607, 0.8998, 0.1015], ["H", "2i", 0.1457, 0.7278, 0.5694], ["H", "2i", 0.1631, 0.8901, 0.637], ["H", "2i", 0.2213, 0.4826, 0.1785], ["H", "2i", 0.2514, 0.4078, 0.6059], ["H", "2i", 0.2642, 0.3689, 0.8337], ["H", "2i", 0.2443, 0.1865, 0.7615], ["H", "2i", 0.2366, 0.7783, 0.3547], ["H", "2i", 0.257, 0.8699, 0.8437], ["H", "2i", 0.2798, 0.8341, 0.2319], ["H", "2i", 0.2714, 0.6838, 0.0061], ["H", "2i", 0.2532, 0.6414, 0.7296], ["H", "2i", 0.489, 0.2896, 0.5266], ["H", "2i", 0.4884, 0.5571, 0.7444]], "relaxed_in": "r²SCAN+rVV10", "starting_structure": "a measured one from the Crystallography Open Database"}, "ground_state": {"method": "r²SCAN+rVV10", "program": "dft", "energy_above_hull_meV_per_atom": 154, "band_gap_eV": 1.91, "magnetic_order": "ferromagnetic", "kind_of_order_is_decided_in_this_method": false}, "notes_on_the_results": {"notes": ["Both edges belong to the minority spin.", "The remaining notes are on the crystal's structure and ground state.", "Its volume ends 6% smaller than in the measured structure from which it began. The calculation leaves out thermal and zero-point expansion.", "The magnetic order is undecided, since the lowest states are too close to rank with confidence."]}, "run_times": {"this_property": ["HSE06 single point with band energies (68 atoms, 18 k-points, bands at 8 k-points, spin-polarised): 2.3 min on 32 vCPUs (Intel Xeon)."]}}